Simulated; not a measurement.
{"material": "amorphous Si₆₂Ca₂₆B₁₂ oxynitride with 41% N", "nominal_atomic_percent": {"B": 5.01, "Ca": 10.86, "N": 23.88, "O": 34.36, "Si": 25.9}, "how_its_cells_were_made": "The learned potential PET-MAD-S 1.6 cooled 6 melts of about 99 atoms (starting temperature 3500 to 4300 K) at 97 to 120 K/ps, with its pressure corrected to DFT's, to 45% of their starting temperature, and then to 300 K in a few ps. VASP, in r²SCAN+rVV10 without spin, then relaxed each glass's atoms and volume at 0 K. Springs kept the hot anions from pairing. So fast a quench leaves more disorder than a real glass has, and the composition may really crystallise or unmix.", "cell": "Number 3 of 6. One cell's values scatter about the glass's.", "atoms_in_the_cell": {"B": 5, "Ca": 10, "N": 23, "O": 33, "Si": 25}, "structure": {"method": "A learned potential's quench, last relaxed in r²SCAN+rVV10 by our DFT code.", "cubic_cell_side_angstrom": 10.624, "positions_angstrom": {"B": [[8.35, 4.47, 6.47], [8.91, 0.18, 9.72], [10.42, 0.62, 3.24], [10.54, 0.48, 0.74], [1.27, 7.34, 5.04]], "Ca": [[6.46, 5.01, 9.19], [5.25, 7.51, 0.76], [2.68, 1.0, 1.72], [0.32, 4.02, 3.91], [8.68, 7.67, 2.81], [5.22, 10.15, 3.32], [4.1, 3.94, 3.09], [3.21, 3.77, 7.13], [2.96, 9.63, 5.74], [0.17, 1.55, 7.03]], "N": [[8.81, 1.16, 6.02], [8.3, 4.68, 7.84], [4.87, 1.35, 10.07], [2.85, 5.76, 2.02], [2.21, 2.0, 9.22], [4.87, 3.06, 5.58], [7.22, 2.8, 9.91], [5.32, 5.37, 7.12], [9.32, 1.02, 0.18], [0.44, 0.57, 2.03], [7.39, 9.39, 7.08], [0.69, 10.32, 10.33], [6.64, 1.35, 4.3], [9.17, 5.34, 2.63], [6.49, 3.83, 2.73], [0.23, 5.72, 7.91], [1.69, 10.38, 7.64], [8.56, 7.23, 8.84], [4.09, 7.9, 3.15], [1.29, 7.98, 9.1], [6.47, 1.54, 7.45], [5.03, 10.54, 5.99], [1.3, 8.07, 6.2]], "O": [[2.92, 0.45, 4.06], [2.91, 6.19, 7.7], [1.51, 7.74, 3.73], [7.54, 7.5, 0.81], [8.88, 2.84, 3.81], [4.71, 3.37, 8.87], [0.43, 1.14, 4.39], [9.12, 7.13, 6.2], [0.7, 4.27, 1.29], [9.09, 0.22, 3.47], [8.83, 3.34, 1.34], [7.33, 4.36, 5.56], [1.95, 5.47, 9.99], [4.74, 8.07, 6.91], [0.83, 5.98, 5.11], [7.18, 1.38, 1.7], [10.06, 8.05, 0.55], [1.99, 8.23, 1.23], [3.12, 10.11, 10.04], [8.9, 0.74, 8.49], [4.69, 1.75, 2.51], [5.14, 9.67, 0.93], [2.15, 2.83, 3.27], [9.93, 9.17, 7.57], [6.67, 7.83, 3.85], [3.26, 3.52, 0.58], [5.42, 9.67, 8.81], [9.47, 5.28, 10.31], [9.63, 4.56, 5.81], [5.12, 5.61, 4.5], [1.88, 2.52, 5.85], [8.29, 9.6, 9.95], [4.94, 6.77, 9.34]], "Si": [[8.12, 3.99, 2.89], [4.73, 10.31, 10.14], [8.63, 8.23, 7.39], [7.89, 0.51, 7.21], [9.31, 5.64, 8.72], [4.52, 6.65, 7.79], [0.91, 8.89, 7.61], [10.31, 5.97, 6.3], [8.58, 8.06, 10.35], [6.22, 2.15, 2.78], [1.62, 6.38, 8.69], [1.99, 1.72, 4.44], [8.05, 2.09, 0.52], [1.94, 0.32, 9.22], [5.71, 4.53, 5.76], [0.92, 8.65, 0.03], [3.64, 2.54, 9.88], [8.36, 1.34, 4.46], [5.65, 1.53, 5.83], [2.2, 4.8, 0.81], [2.57, 7.35, 2.52], [6.0, 2.14, 9.01], [9.76, 4.71, 1.15], [5.28, 7.11, 3.95], [5.65, 9.48, 7.19]]}}, "density": {"method": "The volume that VASP's r²SCAN+rVV10 gave after the learned potential's quench.", "known_error": "It was 4% from the measured density (root mean square) in 45 oxide glasses and dense films.", "g_per_cm3": 2.78}, "thermal_conductivity": {"method": "Calculated by the harmonic theory of Allen and Feldman, in r²SCAN+rVV10 without spin, by our plane-wave PAW DFT code. That relaxed the cell's atoms again at its volume, to 0.003 eV/Å, and found its force constants by perturbation theory, at 500 eV and Γ. They were interpolated to 4×4×4 wavevectors, with the long-ranged forces of the Born charges. A mode's diffusivity sums its couplings to the others by the heat flux, and we gave that sum's delta function a Gaussian's standard deviation of 1.6 meV, which is four spacings of the lower half of the modes. The modes have Bose–Einstein statistics, and the structure is frozen at every temperature. Anharmonicity, the long free paths of sound waves, any electrons' heat and a film's interfaces are left out.", "known_error": "It usually reads low, and it failed its check on films. For about 55 bulk oxide glasses at room temperature, it gave a median 0.8 of the measured value, and 0.65 to 1.1 for eight in ten. About a quarter of those were measured as diffusivities, which we multiplied by our own heat capacities. For 19 oxide and nitride films the median was 0.8 too, but that range was 0.5 to 1.6, and it predicted the changes between one laboratory's films no better than assuming none. In–Zn and In–Ga–Zn oxides read 0.45 to 0.75, and no oxide of Hf or Zr could be checked. Other temperatures are nearly unchecked, and the cold values can be much lower still, as Si₃N₄'s was at 100 K.", "at_300_k_w_per_m_k": 0.908, "along_x_y_and_z_at_300_k_w_per_m_k": [0.975, 0.802, 0.948], "by_temperature_w_per_m_k": {"100 K": 0.414, "150 K": 0.602, "200 K": 0.737, "250 K": 0.835, "300 K": 0.908, "400 K": 1.01, "500 K": 1.07, "600 K": 1.1}}, "dielectric_response": {"method": "Perturbation theory in r²SCAN+rVV10 by our DFT code, on a shifted 2×2×2 mesh, with the ions' part from the harmonic modes at Γ. One soft mode can dominate that part in a cell.", "known_error": "These weren't themselves checked against measurements. In 356 oxide cells both constants were a median 2% above those of a method in VASP, whose static constant erred by about 25% against measured oxides. That one was 1.6 to 1.8 times too high for five of nine films with much La or Zr, and only 0.4 to 0.6 of the four highest measured constants, those of Nb₂O₅, SrTa₂O₆, LaLuO₃ and a bismuth borate.", "electronic_dielectric_constant": 3.16, "static_dielectric_constant": 8.86, "mean_born_charges_e": {"B": 2.2, "Ca": 2.41, "N": -2.22, "O": -1.91, "Si": 3.16}}, "run_times": ["r²SCAN+rVV10 relaxation, perturbation theory with a field and Allen–Feldman sums in our DFT code (96 atoms): 436 s on 16 vCPUs (AMD EPYC)."]}